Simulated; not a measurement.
{"formula": "Rb2Sc4O7", "space_group": "P-31m", "property": "refractive index and optical absorption", "method": {"name": "r²SCAN by independent particles, moved to HSE06's gap, without excitons, local fields, phonons or spin–orbit coupling", "program": "dft", "known_error": "In our tests on 54 crystals with direct gaps over 1.2 eV, it missed the refractive index measured below the gap by 3% on average, while Abbe numbers were about a quarter too high, and absorption near the edge was often only half the measured."}, "notes": ["The remaining notes are on the crystal's structure and ground state.", "The gap in r²SCAN is typically 20 to 30% too narrow, by our tests."], "structure": {"cell": {"a": 5.51, "c": 7.219}, "sites": [["Rb", "2c", "1/3", "2/3", 0], ["Sc", "2d", "1/3", "2/3", 0.5], ["Sc", "2e", 0, 0, 0.2717], ["O", "1a", 0, 0, 0], ["O", "6k", 0.352, 0, 0.3389]], "relaxed_in": "r²SCAN", "starting_structure": "a calculated one from the Open Quantum Materials Database"}, "values": {"refractive_index_at_long_wavelengths": 1.86, "electronic_permittivity": 3.48, "refractive_index_at_589_nm": 1.89, "refractive_index_at_589_nm_by_polarisation": {"across c": 1.9, "along c": 1.89}, "birefringence_at_long_wavelengths": 0.014, "birefringence_at_589_nm": 0.014, "abbe_number": 42, "onset_of_direct_absorption_at_1_per_μm_eV": 6.27, "onset_above_band_gap_eV": 0.28, "onset_of_direct_absorption_at_10_per_μm_eV": 6.52, "direct_absorption_at_589_nm_per_μm": 0, "efficiency_of_an_ideal_solar_cell_0.5_μm_thick_by_direct_absorption_percent": 0.0}, "ground_state": {"method": "r²SCAN", "program": "dft", "energy_above_hull_meV_per_atom": 31, "magnetic_order": "none"}, "notes_on_the_results": {"notes": ["Every transition is moved up by 1.23 eV, which makes the least direct gap 6.14 eV, as in HSE06. The band gap in HSE06 is 5.99 eV, and without phonons nothing is absorbed between the two.", "The transition across r²SCAN's least direct gap, at M, is weak: its Kane energy 2|p|²/m is 0.09 eV, as a mean over polarisations (0.13 across c and 0.02 along c). The first transition at that point whose mean Kane energy is 1 eV or more lies 0.43 eV higher.", "The polarisations' onsets lie close together: their spread, from where one reaches 1 per μm to where all do, is 0.04 eV.", "Up to 13 eV, the mean ε₂, smoothed by 0.1 eV, has peaks of 5.7 at 8.9 eV and 5.7 at 10.4 eV.", "The onsets share the error of HSE06's gap. In our tests on crystals other than halides to which it gave 4 to 6 eV, HSE06 missed 14 measured band gaps by 0.4 eV on average, nearly always too narrow, and 28 edges of absorption by as much, either way."]}, "run_times": {"this_property": ["HSE06 single point (13 atoms, 24 k-points): 8 s on 16 vCPUs (AMD EPYC).", "r²SCAN single point with independent-particle optics (13 atoms, 81 k-points, 113 bands, k·p interpolation between the k-points): 41 s on 4 vCPUs (Intel Xeon).", "r²SCAN single point with independent-particle optics (13 atoms, 81 k-points, 1 k-point for the optics, 46 empty bands): 11 s on 4 vCPUs (Intel Xeon).", "Together these used 5.6 vCPU-minutes."]}}